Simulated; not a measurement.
{"formula": "TlAsTeO6", "space_group": "P312", "property": "effective masses", "method": {"name": "r²SCAN without spin–orbit coupling or phonons, as the bare bands' conductivity masses, averaged over each edge's carriers at 300 K", "program": "The DFT code and BoltzTraP2 26.3.1", "known_error": "In our tests against HSE06 with spin–orbit coupling, r²SCAN's mean masses were 8% off for the electrons of 12 semiconductors and 13% off for the holes of nine, which were mostly too light."}, "notes": ["A carrier's mass is the harmonic mean over directions.", "The distance to the next band is the least at one k-point, among the states within 0.1 eV of the edge.", "Spin–orbit coupling on its heavy atoms can change the masses markedly.", "Coordinates of k are in the reciprocal axes of the conventional cell.", "The remaining notes are on the crystal's structure and ground state.", "The gap in r²SCAN is typically 20 to 30% too narrow, by our tests."], "values": {"electron_mass_mₑ": 0.41, "electron_masses_by_direction_mₑ": {"in the ab plane": 0.41, "along c": 0.4}, "electron_density_of_states_mass_mₑ": 0.39, "effective_density_of_conduction_states_at_300_K_per_cm3": 6.2e+18, "conduction_bottom_at": "A", "distance_to_the_next_conduction_band_eV": 2.43, "hole_mass_mₑ": 0.84, "hole_masses_by_direction_mₑ": {"in the ab plane": 1.4, "along c": 0.47}, "hole_density_of_states_mass_mₑ": 1.5, "effective_density_of_valence_states_at_300_K_per_cm3": 4.5e+19, "valence_top_at": "near k = (0.67, −0.33, 0.21)", "distance_to_the_next_valence_band_eV": 1.13}, "structure": {"cell": {"a": 5.027, "c": 6.372}, "sites": [["Tl", "1a", 0, 0, 0], ["As", "1d", "1/3", "2/3", 0.5], ["Te", "1f", "2/3", "1/3", 0.5], ["O", "6l", 0.0132, 0.3887, 0.6669]], "relaxed_in": "r²SCAN", "starting_structure": "a calculated one from the Alexandria database"}, "ground_state": {"method": "r²SCAN", "program": "dft", "energy_above_hull_meV_per_atom": 0, "magnetic_order": "none"}, "run_times": {"this_property": ["r²SCAN single point with band energies, 3 runs (9 atoms, 81 k-points): from 8 s (bands at 1 k-point) to 33 s (bands at 166 k-points) on 4 vCPUs (Intel Xeon), summing to 58 s.", "r²SCAN single point with band energies, 3 runs (9 atoms, 81 k-points): from 13 s (bands at 320 k-points) to 21 s (bands at 204 k-points) on 16 vCPUs (Intel Xeon), summing to 52 s.", "BoltzTraP2, band interpolation and Boltzmann transport (9 atoms, 2 bands, 385 irreducible k-points): 6 s on 4 vCPUs (AMD EPYC).", "Together these used 18 vCPU-minutes."]}}